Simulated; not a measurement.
{"formula": "Ba2ZnAs2", "space_group": "Ibam", "property": "phonon spectrum", "method": {"name": "harmonic phonons by finite displacements in r²SCAN+rVV10", "program": "The DFT code for the forces and phonopy 4.13 for the interpolation, with our own scripts for the force constants and sums", "known_error": "In our tests of r²SCAN on insulators without moments, the highest optical frequency at Γ, without any longitudinal shift, was typically 1.3% from the measured one (91 crystals) and the entropy at 298 K 1.2% (62), with nine in ten within about 6 and 4%, but one soft polar mode was 30% too low."}, "notes": ["The force constants are from frozen waves at 5 distinct wavevectors, on a superlattice that is at least 13 Å across.", "The LO–TO splitting is from Born charges and ε∞ found by perturbation theory with r²SCAN.", "The optical frequencies at Γ are without the shift of the longitudinal modes.", "The sums over the modes are given whether or not the crystal survives to each temperature, and leave out anharmonicity and thermal expansion.", "An instability between the calculated wavevectors could be missed, as could a weak one to a uniform strain.", "The Debye temperature is that of a Debye spectrum with the same mean frequency, and can lie far from the usual one, which rests on the sound waves.", "The dispersion's lines are in the reciprocal axes of the conventional cell, and run from Γ up to the wave that doubles the primitive cell. A point with * is interpolated, which is least sure for the lowest branches, and can make a real mode imaginary. At ζ = 0 the longitudinal modes have their shift for that direction.", "Wavevectors q are in the reciprocal axes of the conventional cell. After ≡ comes the shortest equivalent one."], "caution": "The crystal's structure or ground state is in some doubt; see the notes after the results.", "values": {"has_imaginary_modes": false, "highest_frequency_cm-1": 206, "optical_frequencies_at_gamma_cm-1": [67, 67, 71, 74, 77, 77, 82, 85, 93, 96, 98, 104, 112, 114, 114, 117, 124, 132, 133, 153, 155, 159, 161, 172, 176, 179, 197], "highest_longitudinal_frequency_at_gamma_cm-1": 200, "frequencies_at_zone_boundary_cm-1": {"q = (0, 0, 1) ≡ (0, 1, 0)": [30, 31, 46, 53, 55, 63, 71, 72, 80, 86, 96, 98, 103, 104, 106, 108, 113, 113, 122, 122, 122, 126, 155, 158, 158, 158, 177, 181, 197, 197], "q = (1/2, 1/2, 0)": [45, 48, 52, 56, 58, 66, 70, 76, 83, 84, 86, 86, 103, 107, 111, 115, 117, 119, 120, 127, 132, 135, 153, 158, 158, 161, 176, 177, 190, 206], "q = (0, 1/2, 1/2)": [50, 50, 57, 57, 61, 61, 74, 74, 81, 81, 90, 90, 102, 102, 108, 108, 113, 113, 118, 118, 132, 132, 164, 164, 168, 168, 177, 177, 190, 190], "q = (1/2, 0, 1/2)": [56, 56, 60, 60, 64, 64, 68, 68, 75, 75, 93, 93, 103, 103, 106, 106, 117, 117, 126, 126, 133, 133, 166, 166, 171, 171, 179, 179, 183, 183]}, "dispersion_cm-1": {"(ζ, 0, 0)": {"ζ = 0": [0, 0, 0, 67, 67, 71, 74, 77, 77, 82, 85, 93, 96, 98, 112, 114, 114, 117, 124, 127, 132, 149, 153, 155, 159, 161, 172, 179, 194, 197], "ζ = 1/2*": [42, 43, 54, 57, 60, 66, 69, 71, 81, 84, 89, 89, 99, 107, 111, 115, 119, 120, 124, 127, 131, 133, 152, 158, 159, 161, 178, 178, 188, 206], "ζ = 1": [30, 31, 46, 53, 55, 63, 71, 72, 80, 86, 96, 98, 103, 104, 106, 108, 113, 113, 122, 122, 122, 126, 155, 158, 158, 158, 177, 181, 197, 197]}, "(0, ζ, 0)": {"ζ = 0": [0, 0, 0, 67, 67, 71, 77, 77, 77, 82, 85, 93, 96, 98, 104, 112, 114, 114, 117, 132, 133, 145, 153, 155, 159, 161, 172, 176, 197, 200], "ζ = 1/2*": [20, 22, 47, 54, 61, 65, 70, 75, 76, 87, 92, 93, 99, 104, 109, 109, 111, 113, 116, 126, 128, 138, 154, 156, 158, 160, 175, 179, 197, 199], "ζ = 1": [30, 31, 46, 53, 55, 63, 71, 72, 80, 86, 96, 98, 103, 104, 106, 108, 113, 113, 122, 122, 122, 126, 155, 158, 158, 158, 177, 181, 197, 197]}, "(0, 0, ζ)": {"ζ = 0": [0, 0, 0, 67, 67, 71, 74, 77, 77, 82, 85, 93, 98, 104, 112, 114, 114, 115, 117, 124, 132, 133, 153, 159, 161, 172, 176, 179, 197, 199], "ζ = 1/2*": [42, 44, 56, 62, 63, 65, 70, 79, 79, 80, 86, 96, 98, 106, 106, 109, 112, 116, 117, 118, 129, 135, 163, 165, 168, 172, 175, 182, 184, 191], "ζ = 1": [30, 31, 46, 53, 55, 63, 71, 72, 80, 86, 96, 98, 103, 104, 106, 108, 113, 113, 122, 122, 122, 126, 155, 158, 158, 158, 177, 181, 197, 197]}}, "density_of_states": {"bin_width_cm-1": 20, "percent_of_modes": [0, 2, 10, 17, 11, 20, 12, 3, 16, 6, 1]}, "mean_frequency_cm-1": 112, "mean_frequency_by_element_cm-1": {"Ba": 82, "Zn": 140, "As": 128}, "debye_temperature_of_the_mean_frequency_K": 215, "widest_gap_cm-1": 0, "zero_point_energy_meV_per_atom": 20.8, "vibrational_free_energy_meV_per_atom": {"50 K": 20, "100 K": 13, "200 K": -14, "298 K": -53, "600 K": -218, "1000 K": -495}, "vibrational_entropy_J_per_K_mol_atoms": {"50 K": 6.9, "100 K": 18.1, "200 K": 33.4, "298 K": 42.9, "600 K": 60.1, "1000 K": 72.8}, "isochoric_heat_capacity_J_per_K_mol_atoms": {"50 K": 12.0, "100 K": 19.9, "200 K": 23.5, "298 K": 24.3, "600 K": 24.8, "1000 K": 24.9}, "isochoric_specific_heat_at_298_K_J_per_g_K": 0.248, "mean_on_site_force_constant_N_per_m": {"Ba": 62, "Zn": 83, "As": 79}, "rms_displacement_along_one_axis_at_298_K_Å": {"Ba": 0.111, "Zn": 0.109, "As": 0.104}, "rms_displacement_along_one_axis_at_0_K_Å": {"Ba": 0.041, "Zn": 0.047, "As": 0.045}, "rms_displacement_by_axis_at_298_K_Å": {"Ba": {"a": 0.114, "b": 0.108, "c": 0.112}, "Zn": {"a": 0.108, "b": 0.114, "c": 0.106}, "As": {"a": 0.108, "b": 0.103, "c": 0.099}}}, "structure": {"cell": {"a": 6.873, "b": 13.428, "c": 6.545}, "sites": [["Ba", "8j", 0.1959, 0.3609, 0], ["Zn", "4a", 0, 0, 0.25], ["As", "8j", 0.2012, 0.1074, 0]], "relaxed_in": "r²SCAN+rVV10", "starting_structure": "a measured one from the Crystallography Open Database"}, "ground_state": {"method": "r²SCAN+rVV10", "program": "dft", "energy_above_hull_meV_per_atom": 0, "magnetic_order": "none"}, "notes_on_the_results": {"notes": ["The zone's boundary is listed only where a wave doubles the cell. The softest mode there has 50% of its kinetic energy on Ba, 33% on As and 17% on Zn, and moves the atoms mostly along c.", "The spectrum has no gap wider than 6 cm⁻¹.", "The remaining notes are on the crystal's structure and ground state.", "Learned potentials relaxed some other structures of this formula and put them higher, and DFT didn't calculate them, so one may still be lower.", "At its size, the gap in r²SCAN+rVV10 is typically 20 to 40% too narrow, by our tests, and can be under half the real one."]}, "run_times": {"this_property": ["r²SCAN+rVV10 single point, 42 runs: from 13 s (10 atoms, 256 k-points) to 2.3 min (20 atoms, 128 k-points) on 16 vCPUs (AMD EPYC), summing to 54 min.", "r²SCAN DFPT permittivity and Born charges with their ground state (10 atoms, 75 k-points, 400-point k-mesh for the density and further k-points of its own for the field's response): 78 s on 16 vCPUs (AMD EPYC).", "phonopy, phonon spectrum and thermal properties from given force constants (10 atoms): 3 s on 4 vCPUs (Intel Xeon).", "phonopy, phonon density of states from given force constants (10 atoms): 2 s on 4 vCPUs (Intel Xeon).", "phonopy, phonon dispersion from given force constants (10 atoms): 1 s on 4 vCPUs (Intel Xeon).", "Together these used 15 vCPU-hours."]}}